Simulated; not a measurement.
{"step": "CH3N(CH)CH2* → CH3NCH2* + CH*", "face": "NiAl(100)", "about": "Part of a network of reactions for the thermal atomic layer deposition of NiAl on itself. The slab was cut from the crystal at rev-vdW-DF2's lattice (a = 2.881 Å), and is 8.6 Å thick, with its lowest 57% of atoms held and Al outermost. In rev-vdW-DF2 its surface energy is 26% above that of the lowest face that was tried, (110), at chemical potentials midway between those of the film's equilibria with its two neighbouring solids. In rev-vdW-DF2's tests of this slab with Cl, CO and an adatom, a finer k-mesh than the energies' moved an energy of adsorption by up to 0.02 eV (1.4%), a wider cell (where the site was the same) by 0.007 eV (0.4%), and more held layers by 0.03 eV (1.9%), where the percentages are of those energies' mean size.", "method": "Plane-wave PAW DFT in our DFT code. rev-vdW-DF2 made the structures and vibrations, from starts that learned potentials proposed, and r²SCAN+rVV10, optB88-vdW and RPBE are single points on those structures. optB88-vdW is close kin to rev-vdW-DF2, so their agreement shows little, and RPBE has no dispersion, so it binds large fragments too weakly. A star marks what is adsorbed. Each fragment is alone in its cell on a clean face, where a film that grows is crowded and rough. Energies are electronic, with no zero-point energy unless they say so. The slab is Al48Ni36, with its lowest 48 atoms held, in a cell of 1.00 nm² by 25 Å, with a dipole correction. Its k-mesh is 2×2 shifted for structures and 3×3 shifted for energies, which are extrapolated from a Gaussian smearing of 0.2 eV. Each energy had a search for lower electronic states. rev-vdW-DF2's also tested for a magnet, and the other methods have spin only where it found one. Wavenumbers are with the slab held still, so by the reduced mass the stretch of a bond to one of its atoms is too low, by up to about half where that atom is much the lighter. Reactants and products are each at their lowest found, and apart, from runs that aren't among those timed here. Atoms count as bonded within 1.22 times the sum of their covalent radii plus 0.1 Å, and hollows of different stacking aren't told apart.", "search": "The learned potential PET-MAD began 18 scans and 40 guesses with the bonds half made, and refined the lowest, which it also tried at 24 other places. Another learned potential climbed from 32 copies of the lowest tops. DFT tried 1 of the lowest paths, and a lower one may exist. Moves between sites and conformers are taken to be faster than the step. One calculator jumped between all these structures, which is the likely cause of any warning on its trajectory's energy.", "known_errors": ["Against 15 barriers of small molecules on Ru, Rh, Ir and NiAl, derived from measurements (three are those of functionals that match molecular beams, one of them RPBE), the mean absolute error was 0.41 eV (46% of the mean size) in rev-vdW-DF2, 0.50 (55%) in r²SCAN+rVV10, 0.35 (39%) in optB88-vdW and 0.16 (18%) in RPBE. On average rev-vdW-DF2 put the 7 from the gas 0.56 eV (77%) too low, the 5 splittings on the surface 0.29 eV (31%) too low and the 3 recombinations 0.28 eV (22%) too high. In rev-vdW-DF2, 29 differences between them of over 0.2 eV (0.87 on average) were 58% off, and 86% had the right sign. So rev-vdW-DF2 missed our pass mark (0.2 eV and 25%, with differences under 50% off and 85% right in sign). RPBE met it. Trends between faces are barely tested. No measured case had a halogen, a precursor or a large ligand, or was on Mo or a silicide.", "A random 162 steps were searched again on PET-MAD alone, about three times as hard and from another seed. In rev-vdW-DF2 its top was over 0.1 eV lower (about 14% of a typical barrier) in 24, and that much higher in 11. Only 10 of the lower ones were converged saddles that lead to the products, and those were at most 0.5 eV lower.", "As a test of the program alone, VASP made r²SCAN+rVV10 single points on the same structures for 1099 steps of smaller fragments without spin. Its barriers differed from our DFT code's by a mean 0.004 eV (0.6% of their mean size), and by at most 0.03."], "outcome": "The top is a saddle that was converged on DFT's forces, with a negative curvature along its mode. DFT relaxations from its two sides gave the structures before and after it. Those could stop at 0.05 eV/Å, so either may be a shelf and no true minimum.", "top_above_the_reactants_eV": {"rev-vdW-DF2": 1.14, "r²SCAN+rVV10": 1.22, "optB88-vdW": 1.06, "RPBE": 1.06, "range": "0.16 eV, 14% of their mean size (0.16 eV without RPBE)"}, "reaction_energy_eV": {"rev-vdW-DF2": -0.54, "r²SCAN+rVV10": -0.61, "optB88-vdW": -0.61, "RPBE": -0.68, "range": "0.14 eV, 23% of their mean size (0.07 eV without RPBE)", "signs": "agree"}, "rates": {"about": "By transition-state theory, at kT/h over the highest in free energy of the top and the two sides, with no tunnelling, diffusion or count of equivalent paths. Where two fragments meet, a constant is per site, and is to be multiplied by both coverages. The adsorbate's atoms vibrate harmonically on a rigid slab, with imaginary modes and those under 50 cm⁻¹ raised to that, which understates the entropy of what is loosely bound.", "°C": [200, 300, 400], "forward": {"rev-vdW-DF2_zero_point_change_to_the_top_eV": -0.12, "rev-vdW-DF2_prefactor_over_the_top_at_300_°C_per_s": "4.2e+13", "log10_rate_constant_per_s": {"rev-vdW-DF2": [2.6, 4.7, 6.1], "r²SCAN+rVV10": [1.8, 4.0, 5.5], "optB88-vdW": [3.5, 5.4, 6.7], "RPBE": [3.5, 5.4, 6.7], "range": [1.7, 1.4, 1.2], "range_without_RPBE": [1.7, 1.4, 1.2]}}, "backward": {"rev-vdW-DF2_zero_point_change_to_the_top_eV": -0.03, "rev-vdW-DF2_prefactor_over_the_top_at_300_°C_per_s": "1.3e+13", "log10_rate_constant_per_s": {"rev-vdW-DF2": [-4.6, -1.5, 0.7], "r²SCAN+rVV10": [-6.2, -2.8, -0.4], "optB88-vdW": [-4.4, -1.3, 0.8], "RPBE": [-5.2, -2.0, 0.3], "range": [1.8, 1.5, 1.2], "range_without_RPBE": [1.8, 1.5, 1.2]}}}, "in_rev-vdW-DF2": {"apart": {"CH3N(CH)CH2*": "C to 2 Al; N to 1 Al; C to 1 Al", "CH3NCH2*": "C to 1 Al; N to 2 Al", "CH*": "C to 4 Al"}, "along_the_path": {"before": {"eV_against_the_top_on_the_structures_mesh": -1.15, "parting_C1–N3_Å": 1.52, "bonded": "C to 2 Al; N to 1 Al; C to 1 Al"}, "top": {"eV_against_the_top_on_the_structures_mesh": 0.0, "parting_C1–N3_Å": 2.53, "bonded": "C to 2 Al; N to 1 Al; C to 1 Al"}, "after": {"eV_against_the_top_on_the_structures_mesh": -1.5, "parting_C1–N3_Å": 3.36, "bonded": "C to 4 Al; N to 2 Al; C to 1 Al"}}, "at_the_top": {"bonds_to_the_slab_Å": {"C1–Al(s)": [1.94, 1.97], "N3–Al(s)": [1.89], "C4–Al(s)": [2.02]}, "own_bonds_Å": {"N3–C4": 1.47, "N3–C7": 1.45}, "bader_charge_e": -2.65, "bader_charges_e": {"C1": -1.4, "N3": -1.26, "C4": -0.32, "C7": 0.34}, "work_function_eV": {"clean": 4.22, "with_it": 4.05}, "largest_move_of_a_slab_atom_Å": 0.16, "wavenumbers_cm-1": "247i 83 165 167 201 256 273 399 486 554 570 614 640 723 901 1061 1080 1093 1133 1183 1382 1393 1418 1440 2798 2867 2901 2924 2971 3038", "structure_Å": "C1 0.00 0.00 1.41; H2 -0.07 0.08 2.50; N3 2.35 -0.85 1.81; C4 1.96 -2.26 1.97; H5 2.81 -2.86 2.38; H6 1.12 -2.35 2.69; C7 2.74 -0.18 3.04; H8 2.91 0.89 2.86; H9 3.68 -0.62 3.46; H10 1.96 -0.29 3.82; Al(s) 0.70 1.15 0.02; Al(s) -0.81 -1.19 0.07; Al(s) 3.08 -0.50 0.10; Al(s) 1.55 -2.91 0.10"}}, "run_times": ["a search for a fragment's poses with the learned potential PET-MAD (94 atoms): 444 s on 16 vCPUs (AMD EPYC).", "a search for a step's saddles with the learned potential PET-MAD (94 atoms): 1,431 s on 16 vCPUs (Intel Xeon).", "rev-vdW-DF2 search for a saddle and its ends in our DFT code, with the learned potential PET-MAD choosing the steps (94 atoms): 589 s on 16 vCPUs (AMD EPYC).", "rev-vdW-DF2 relaxation of a slab in our DFT code (84 atoms): 53 s on 16 vCPUs (Intel Xeon).", "rev-vdW-DF2 single point on a slab in our DFT code, with a search for lower electronic states, 3 runs (84 to 94 atoms): 25 to 516 s each on 16 vCPUs (AMD EPYC, Intel Xeon).", "r²SCAN+rVV10 single point on a slab in our DFT code, with a search for lower electronic states, 2 runs (84 to 94 atoms): 162 to 214 s each on 16 vCPUs (Intel Xeon).", "optB88-vdW single point on a slab in our DFT code, with a search for lower electronic states, 2 runs (84 to 94 atoms): 37 to 55 s each on 16 vCPUs (AMD EPYC).", "RPBE single point on a slab in our DFT code, with a search for lower electronic states, 2 runs (84 to 94 atoms): 58 to 71 s each on 16 vCPUs (AMD EPYC, Intel Xeon).", "searches for saddles and their ends with a learned potential, and not DFT (94 atoms): 8 s on one shared H100.", "rev-vdW-DF2 force constants of an adsorbate by finite differences in our DFT code, 2 runs (94 atoms): 306 to 751 s each on 16 vCPUs (AMD EPYC, Intel Xeon)."]}